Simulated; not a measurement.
{"material": "amorphous Sb₂₅Ge₁₁Se₆₄", "nominal_atomic_percent": {"Ge": 11.0, "Sb": 25.0, "Se": 64.0}, "how_its_cells_were_made": "A learned potential (a NEP) cooled 6 melts of about 100 atoms (starting temperature 1200 K) at 0.7 K/ps, under 0.3 GPa, and another, PET-MAD, annealed them. VASP, in r²SCAN+rVV10 without spin, then relaxed each glass's atoms and volume at 0 K. The melts were cooled under a load, which was chosen to bring six trial glasses near their measured densities. So fast a quench leaves more disorder than a real glass has, and the composition may really crystallise or unmix.", "cells": 6, "density": {"method": "The volume that VASP's r²SCAN+rVV10 gave after the learned potential's quench.", "known_error": "It was about 4% under the measured density in 32 chalcogenide glasses and films.", "g_per_cm3": 4.82}, "thermal_conductivity": {"method": "Calculated by the harmonic theory of Allen and Feldman, in r²SCAN+rVV10 without spin, by our plane-wave PAW DFT code. That relaxed each cell's atoms again at its volume, to 0.003 eV/Å, and found its force constants by perturbation theory, at 300 eV and Γ. They were interpolated to 4×4×4 wavevectors, with the long-ranged forces of the Born charges. Those forces are left out in cells 2 and 3, where the filled and empty levels at that k-point, which may be a defect's, lie within 0.5 eV, and the levels there are smeared by 0.05 eV. A mode's diffusivity sums its couplings to the others by the heat flux, and we gave that sum's delta function a Gaussian's standard deviation of 0.34 to 0.36 meV, which is four spacings of the lower half of the modes. The modes have Bose–Einstein statistics, and the structure is frozen at every temperature. Anharmonicity, the long free paths of sound waves, any electrons' heat and a film's interfaces are left out.", "known_error": "It usually reads low, and it failed its check on changes. For about 35 chalcogenide glasses and films at room temperature, it gave a median of about 0.75 of the measured value, and 0.6 to 1.15 for eight in ten. Most bulk selenides read about 0.7, as did Ge₂Sb₂Te₅, the best-measured film, while one laboratory's films and two Te-rich glasses mostly read high. It followed the changes among bulk Ge–Ga–Se glasses, but among like tellurides it did worse than assuming none. Other temperatures are unchecked, and many such glasses soften or crystallise below 600 K.", "numerical_tests": "In tests on about ten chalcogenide cells, another k-point moved the value at 300 K by up to 4%, and the recommended 500 eV by about 1% at most. Leaving out the Born charges' forces lowered it by 2 to 6%. VASP's force constants, with our own sum, gave 7% more in one cell. Twice the atoms moved GeSe₂'s by −1 ± 3%.", "cautions": ["Some of these results are doubtful; see the notes after them."], "at_300_k_w_per_m_k": 0.152, "its_standard_error_over_the_cells": 0.002, "by_cell_at_300_k_w_per_m_k": {"1": 0.158, "2": 0.154, "3": 0.149, "4": 0.144, "5": 0.152, "6": 0.154}, "thermal_diffusivity_at_300_k_mm2_per_s": 0.117, "by_temperature_w_per_m_k": {"100 K": 0.138, "150 K": 0.146, "200 K": 0.149, "250 K": 0.151, "300 K": 0.152, "400 K": 0.153, "500 K": 0.153, "600 K": 0.153}, "notes_on_the_results": {"cautions": ["In cells 3, 5 and 6, some interpolated modes away from Γ are imaginary, and are left out."]}}, "minimum_thermal_conductivity": {"method": "Cahill and Pohl's formula, for comparison, with the speeds of sound from Voigt's averages of VASP's r²SCAN+rVV10 elastic constants. For those a learned potential proposed how the ions follow a strain.", "known_error": "It reads high. For about 35 chalcogenides, the value at 300 K was a median 1.3 times the measured one, and 1.1 to 2.1 for eight in ten. Such cells' Young's moduli average about 14% under the measured ones, so the speeds are probably a little low.", "longitudinal_and_transverse_speeds_km_per_s": [2.2, 1.17], "at_300_k_w_per_m_k": 0.25, "at_high_temperature_w_per_m_k": 0.26}, "thermodynamics": {"method": "Our harmonic sums over the same r²SCAN+rVV10 modes of our DFT code, at constant volume.", "known_error": "They weren't checked against measurements. They leave out anharmonicity, expansion, the glass transition and the configurational entropy.", "heat_capacity_j_per_g_k": {"100 K": 0.205, "150 K": 0.239, "200 K": 0.255, "250 K": 0.263, "300 K": 0.268, "400 K": 0.273, "500 K": 0.276, "600 K": 0.277}, "vibrational_entropy_at_300_k_j_per_k_and_mole_of_atoms": 43.2, "zero_point_energy_mev_per_atom": 24.4}, "vibrations": {"method": "Our sums over the same harmonic r²SCAN+rVV10 modes and Allen–Feldman diffusivities of our DFT code, with the cells pooled. A participation ratio is 1 where all atoms share a mode's energy equally.", "known_error": "They weren't checked against measurements. In four cells of various glasses, VASP's wavenumbers agreed within about 5 cm⁻¹ (root mean square). So small a cell describes the lowest band poorly, and overstates a localised mode's participation ratio.", "columns": ["per cent of the modes", "their mean diffusivity in mm²/s", "per cent of the conductivity at 300 K", "their mean participation ratio at Γ", "per cent of the infrared intensity at Γ, by the Born charges of cells 1, 4, 5 and 6"], "by_wavenumber_per_cm": {"0 to 20": [2.8, 0.485, 12.2, 0.39, 0.7], "20 to 40": [9.2, 0.288, 23.7, 0.48, 2.3], "40 to 60": [11.6, 0.196, 20.1, 0.47, 3.6], "60 to 80": [12.0, 0.154, 16.3, 0.45, 4.8], "80 to 100": [11.3, 0.11, 10.9, 0.42, 6.4], "100 to 120": [7.8, 0.066, 4.4, 0.32, 6.2], "120 to 140": [4.4, 0.034, 1.3, 0.19, 3.2], "140 to 160": [2.8, 0.027, 0.6, 0.1, 8.1], "160 to 180": [4.7, 0.047, 1.9, 0.14, 15.1], "180 to 200": [8.8, 0.053, 3.9, 0.24, 15.3], "200 to 220": [9.0, 0.042, 3.1, 0.21, 9.1], "220 to 240": [4.1, 0.014, 0.5, 0.09, 3.7], "240 to 260": [2.2, 0.015, 0.3, 0.07, 5.5], "260 to 280": [4.1, 0.013, 0.4, 0.07, 7.2], "280 to 300": [3.8, 0.016, 0.5, 0.07, 6.4], "300 to 320": [1.3, 0.008, 0.1, 0.05, 2.3], "320 to 340": [0.1, 0.001, 0.0, 0.03, 0.2]}}, "dielectric_response": {"method": "Perturbation theory in r²SCAN+rVV10 by our DFT code, on one shifted k-point, with the ions' part from the harmonic modes at Γ. One soft mode can dominate that part in a cell, so these are medians over cells 1, 4, 5 and 6.", "known_error": "These weren't checked against measurements, and defect levels in a quenched cell's gap can inflate them. In 99 chalcogenide cells the electronic constant was a median 6% above that of a method in VASP, and the static one 9%. In cells 4 and 6, the program warned that the k-points may be too few for this response.", "electronic_dielectric_constant": 8.59, "static_dielectric_constant": 22.4, "mean_born_charges_e": {"Ge": 2.57, "Sb": 2.98, "Se": -1.6}}, "run_times": ["r²SCAN+rVV10 relaxation, perturbation theory with a field and Allen–Feldman sums in our DFT code, 4 runs (97 to 103 atoms): 988 to 3,162 s each on 16 vCPUs (AMD EPYC).", "r²SCAN+rVV10 relaxation, perturbation theory and Allen–Feldman sums in our DFT code, 2 runs (97 to 103 atoms): 785 to 1,125 s each on 16 vCPUs (AMD EPYC)."]}